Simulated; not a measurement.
{"formula": "BaTiO3", "space_group": "C222_1", "property": "piezoelectric response", "method": {"name": "r²SCAN, from the Berry phases and stresses of strained cells, the Born charges and the vibrations at Γ, at 0 K", "program": "dft", "known_error": "In our tests of r²SCAN on three crystals like wurtzite, d₃₃ was 2 to 20% from the measured one, and a soft crystal's coefficients, or those whose electrons' and atoms' parts largely cancel, can be much further off."}, "notes": ["The remaining notes are on the crystal's structure and ground state.", "The crystal lies 6 meV per atom above another structure of this formula, a measured one (COD 9016624) in space group R3m.", "A real form can lie above another if it is made at high pressure or temperature. DFT can also misrank two forms, as r²SCAN puts rutile above anatase, and hcp Co above bcc.", "The gap in r²SCAN is typically 20 to 30% too narrow, by our tests."], "caution": "Some of these results are doubtful; see the notes after them.", "values": {"largest_longitudinal_e_C_per_m2": null, "largest_longitudinal_d_pC_per_N": null, "largest_shear_d_pC_per_N": null, "size_of_hydrostatic_d_pC_per_N": null, "largest_longitudinal_g_mV_m_per_N": null, "largest_thickness_coupling_k2_percent": null, "largest_shear_thickness_coupling_k2_percent": null, "largest_clamped_film_e31f_C_per_m2": null, "largest_harvesting_figure_GPa": null, "e_C_per_m2": null, "d_pC_per_N": null}, "structure": {"cell": {"a": 5.764, "b": 9.914, "c": 13.987}, "sites": [["Ba", "4b", 0, 0.0009, 0.25], ["Ba", "8c", 0.0146, 0.3343, 0.0966], ["Ti", "4a", 0.0271, 0, 0], ["Ti", "8c", 0.0237, 0.3314, 0.8461], ["O", "4b", 0, 0.5208, 0.25], ["O", "8c", 0.0004, 0.1644, 0.9196], ["O", "8c", 0.2244, 0.2557, 0.7532], ["O", "8c", 0.2473, 0.0822, 0.0806], ["O", "8c", 0.2489, 0.0844, 0.4191]], "relaxed_in": "r²SCAN", "starting_structure": "a calculated one from the Materials Project"}, "ground_state": {"method": "r²SCAN", "program": "dft", "energy_above_hull_meV_per_atom": 6, "magnetic_order": "none"}, "notes_on_the_results": {"notes": ["No reliable coefficients were found. The lowest vibration at Γ has a frequency of 16i cm⁻¹, which is within its error of zero, so the calculation can't tell whether the crystal would distort. That vibration's kinetic energy is 57% Ti and 34% Ba."]}, "run_times": {"this_property": ["r²SCAN DFPT Γ-point phonons, permittivity and Born charges with their ground state (30 atoms, 48 k-points, further k-points of its own for the field's response): 2.5 min on 16 vCPUs (AMD EPYC).", "r²SCAN DFPT Γ-point phonons with their ground state (30 atoms, 192 k-points): 8.7 min on 16 vCPUs (AMD EPYC).", "Together these used 3.0 vCPU-hours."]}}